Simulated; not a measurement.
{"formula": "CsErCdTe3", "space_group": "Cmcm", "property": "orbital make-up of the electronic states", "method": {"name": "r²SCAN+rVV10, with Löwdin's projections of the states", "program": "our DFT code", "known_error": "In our tests on 61 crystals, our DFT code and VASP agreed within 0.05 eV on a centre and 1 point on a share nine times in ten, but another choice of orbitals often changes a share by 10 to 60% of itself, and typically moves a centre by 0.1 eV, or by 0.3 for an early metal's d and 0.7 for a metal's p."}, "notes": ["Our DFT code projects the states on free atoms' orbitals, made orthogonal by Löwdin's method, and our own script averages over energy, so counts and shares are approximate.", "A shell's centre is the mean energy of the middle 80% of its filled states, over all its element's atoms, and its marks are the means around their 10% and 90% points. Its count includes its share of the bonds, so a formally empty shell has one too.", "In our tests against measurement (in arXiv:1505.05245 and arXiv:2007.11150), r²SCAN put the d states of Zn and Cd 1.6 to 3.2 eV too high.", "Energies are from the valence-band top, and states are counted down to −17 eV. A shell may have gaps between its marks, so its centre is a mean and needn't be a level. Weight in a distant band can pull a mark far out, and the centre too.", "The shares of the highest filled and the lowest empty state are means over any states that are degenerate with them. Those within 0.3 eV can differ, since a flatter band nearby can outweigh that state.", "The rest of the states lies in shells that aren't named, such as most elements' outer s, or in no orbital, as between the atoms. Most metals' empty p shells aren't projected on, so their neighbours' counts and shares take in part of that weight.", "The empty d shell of Cs isn't projected on, so the other atoms' shares take in part of that weight.", "The d shell of Er is wide enough to take in part of the neighbours' states, so its weight in the filled states can be too high.", "These states are calculated without spin–orbit coupling, which would split Cs 5p and Te 5p.", "The remaining notes are on the crystal's structure and ground state.", "Er is calculated as trivalent, with its 4f electrons held in the core, so their moment and levels are left out. Its PAW file is pslibrary's, regenerated with an added f projector that was set by agreement with VASP.", "The gap in r²SCAN+rVV10 is typically 20 to 30% too narrow, by our tests.", "With spin–orbit coupling a gap in r²SCAN+rVV10 is usually too narrow, so it needn't be nearer the real one than the gap without.", "The ground state's values with spin–orbit coupling are our DFT code's without it, plus the changes that VASP finds in r²SCAN, since our DFT code can't add it with our PAW files that hold 4f electrons in the core."], "caution": "The crystal's structure or ground state is in some doubt; see the notes after the results.", "structure": {"cell": {"a": 4.465, "b": 16.732, "c": 11.707}, "sites": [["Cs", "4c", 0, 0.2511, 0.25], ["Er", "4a", 0, 0, 0], ["Cd", "4c", 0, 0.5416, 0.25], ["Te", "4c", 0, 0.9362, 0.25], ["Te", "8f", 0, 0.3762, 0.5435]], "relaxed_in": "r²SCAN+rVV10", "starting_structure": "a measured one from the Crystallography Open Database"}, "values": {"filled_shells": {"Cs 5p": {"electrons_per_atom": 6.0, "centre_eV": -8.59, "lower_mark_eV": -8.8, "upper_mark_eV": -8.3}, "Er 5d": {"electrons_per_atom": 1.9, "centre_eV": null, "lower_mark_eV": null, "upper_mark_eV": -1.2}, "Cd 4d": {"electrons_per_atom": 10.0, "centre_eV": -8.58, "lower_mark_eV": -9.1, "upper_mark_eV": -8.3}, "Te 5s": {"electrons_per_atom": 1.8, "centre_eV": -10.54, "lower_mark_eV": -11.2, "upper_mark_eV": -7.8}, "Te 5p": {"electrons_per_atom": 4.9, "centre_eV": -1.87, "lower_mark_eV": -3.7, "upper_mark_eV": -0.7}}, "shares_within_0.3_eV_of_the_valence_band_top_percent": {"Te 5p": 94, "Er 5d": 2, "Cd 4d": 1, "the rest": 2}, "shares_within_0.3_eV_of_the_conduction_band_bottom_percent": {"Er 5d": 67, "Te 5p": 8, "Te 5s": 1, "the rest": 25}, "shares_of_the_highest_filled_state_percent": {"Te 5p": 97, "Cd 4d": 1, "the rest": 1}, "shares_of_the_lowest_empty_state_percent": {"Er 5d": 67, "Te 5p": 5, "Te 5s": 1, "the rest": 28}}, "ground_state": {"method": "r²SCAN+rVV10", "program": "our DFT code", "energy_above_hull_meV_per_atom": 0, "magnetic_order_without_4f_moments": "none"}, "notes_on_the_results": {"notes": ["Part of Er 5d lies far down, among the s bands, which pull its lower mark down to −9.4 eV, and can pull its centre too, which comes out at −2.75 eV, so neither is given as a value.", "The highest energy at which Cs 5p holds most of the states is −8.86 eV, with no empty range between that and the next filled states.", "The remaining notes are on the crystal's structure and ground state.", "The ground state's band edges weren't searched for again with spin–orbit coupling, so its gap with that may be too wide."]}, "run_times": {"this_property": ["Our DFT code, r²SCAN+rVV10 single point with density of states (12 atoms, 108 k-points, 845-point k-mesh for the density of states): 67 s on 16 vCPUs (AMD EPYC)."]}}